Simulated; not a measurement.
{"formula": "ZrMo2", "space_group": "Fd-3m", "property": "relaxed structure and ground state", "method": {"name": "optB86b-vdW", "program": "VASP 6.6.1", "in_general": "The crystal is relaxed with density functional theory in VASP, a plane-wave PAW code, using optB86b-vdW, a nonlocal van der Waals functional, with spin. DFT starts from a learned potential's guess (PET-MAD or PET-OMat) where that lies near the starting structure, and from the starting structure too where the guess goes far. A few collinear magnetic orders are tried wherever a moment survives, and the relaxation keeps the starting symmetry unless such an order lowers it. All this is at 0 K, for perfectly ordered crystals, without zero-point energy, spin–orbit coupling or a Hubbard U. VASP gives the energies, forces and stresses, and our own optimiser moves the atoms and the cell, with the stress corrected for the finite cutoff."}, "structure": {"origin_choice": 2, "cell": {"a": 7.565}, "sites": [["Zr", "8a", 0.125, 0.125, 0.125], ["Mo", "16d", 0.5, 0.5, 0.5]], "relaxed_in": "optB86b-vdW", "starting_structure": "a measured one from the Crystallography Open Database", "before_relaxation": {"space_group": "Fd-3m", "origin_choice": 2, "cell": {"a": 7.587}, "sites": [["Zr", "8a", 0.125, 0.125, 0.125], ["Mo", "16d", 0.5, 0.5, 0.5]]}}, "values": {"volume_Å3_per_atom": 18.04, "density_g_per_cm3": 8.69, "formation_energy_eV_per_atom": -0.128, "band_gap_eV": 0.0, "magnetic_order": "none"}, "measured": ["Measured at an unlisted temperature: a = 7.587 Å (Rapp, Journal of the Less-Common Metals 21, 27, 1970; COD 1522745). The relaxed volume is 0.9% smaller."], "notes_on_the_results": {"notes": ["Relaxed ZrMo₂: space group Fd-3m, 6 atoms in the primitive cell, 18.04 Å³ per atom, 8.69 g/cm³", "Neighbours: Zr has 12 Mo at 3.14 Å and 4 Zr at 3.28 Å. Mo has 6 Mo at 2.67 Å and 6 Zr at 3.14 Å [icosahedron].", "Formation energy: −0.128 eV per atom, from hcp Zr (space group P6_3/mmc) and bcc Mo (space group Im-3m).", "Magnetism: no moments. No lower state came from starting with parallel spins.", "Band gap (optB86b-vdW): none, so it is a metal. The density of states at the Fermi level, averaged over about 0.1 eV, is 0.54 per eV per atom."]}, "run_times": {"this_calculation": ["VASP, optB86b-vdW single point, 4 runs (6 atoms): from 17 s (6×6×6 k-mesh, light settings) to 69 s (6×6×6 k-mesh, spin-polarised, light settings) on 16 vCPUs, summing to 2.8 min.", "The learned potential PET-OMat, finite-difference Hessian to precondition DFT's relaxation (6 atoms): 7 s on 4 vCPUs (AMD EPYC).", "VASP, optB86b-vdW relaxation (6 atoms, 6×6×6 k-mesh, 3 steps): 85 s on 16 vCPUs (AMD EPYC).", "VASP, optB86b-vdW single point with band energies (6 atoms, 432 k-points, bands at 45 k-points): 81 s on 16 vCPUs (AMD EPYC).", "Together these used 89 vCPU-minutes."]}}